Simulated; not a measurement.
{"formula": "Tm3Pt", "space_group": "Pnma", "property": "relaxed structure and formation energy", "method": {"name": "r²SCAN", "program": "our DFT code", "known_error": "On compounds of trivalent lanthanides with 4f in the core in our tests, it missed measured volumes by 1.5% and five formation enthalpies by 0.1 eV per atom on average. Its competing phases and elements may have used one too. Put on one zero, their energies agreed within 0.13 meV per atom in nine of ten, but about one magnetic run in fifty ended in another state."}, "notes": ["A learned potential took the relaxation's first steps, and DFT finished it. No distortion of lower symmetry was looked for, except any that an order of spins or orbitals brings, so the crystal may be unstable against one.", "The values with spin–orbit coupling rest on a further run, with no atom moved and the spins started along c. All the others leave it out. The coupling's change in the states at the Fermi level is from a coarse mesh of k-points, which in our tests left it up to 0.06 per eV per atom off.", "The hull is built from a list of measured and predicted phases of these elements, in the same method. Most of those were relaxed by a learned potential and then loosely by DFT, which in a few left the potential's cell as it was.", "The states at the Fermi level are averaged over about 0.1 eV.", "A label such as Tm1 counts that element's sites, in the structure's order.", "Our list of phases has no other structure of this formula, so none was compared.", "Tm is calculated as trivalent, with its 4f electrons held in the core, so their moment and levels are left out. Its PAW file is pslibrary's, regenerated with an added f projector that was set by agreement with VASP.", "Its values with spin–orbit coupling are our DFT code's without it, plus the changes that VASP finds in r²SCAN, since our DFT code can't add it with our PAW files that hold 4f electrons in the core."], "caution": "Some of these results are doubtful; see the notes after them.", "structure": {"cell": {"a": 6.935, "b": 9.424, "c": 6.354}, "sites": [["Tm", "4c", 0.0266, 0.25, 0.1304], ["Tm", "8d", 0.1767, 0.0616, 0.6814], ["Pt", "4c", 0.3867, 0.25, 0.9515]], "relaxed_in": "r²SCAN", "before_relaxation": {"source": "a calculated one from the Materials Project", "space_group": "Pnma", "cell": {"a": 6.935, "b": 9.429, "c": 6.37}, "sites": [["Tm", "4c", 0.027, 0.25, 0.1302], ["Tm", "8d", 0.1775, 0.0615, 0.6824], ["Pt", "4c", 0.3878, 0.25, 0.9525]]}}, "values": {"formation_energy_eV_per_atom": -0.809, "energy_above_hull_meV_per_atom": 8, "band_gap_eV": 0.0, "states_at_fermi_level_per_eV_per_atom": 0.94, "unenhanced_sommerfeld_coefficient_mJ_per_K2_per_mol_of_atoms": 2.22, "density_g_per_cm3": 11.23, "volume_Å3_per_atom": 25.96, "magnetic_order_without_4f_moments": "ferromagnetic", "kind_of_order_is_decided_in_this_method": false, "net_moment_without_4f_moments_μB_per_formula_unit": 0.4, "formation_energy_with_spin_orbit_eV_per_atom": -0.803, "band_gap_with_spin_orbit_eV": 0.0, "states_at_fermi_level_with_spin_orbit_per_eV_per_atom": 0.96, "dimensions_of_bonding": 3, "is_polar": false, "nearest_neighbours_Å": {"Tm–Pt": 2.74}, "neighbours": {"Tm1": "2 Pt at 2.74 and 2.83 Å (135° apart) and 8 Tm (2 at 3.47, 2 at 3.52 and 4 at 3.60 Å)", "Tm2": "3 Pt (1 at 2.81, 1 at 2.87 and 1 at 3.31 Å, the nearest two 99° apart) and 10 Tm at 3.47 to 3.60 Å", "Pt": "8 Tm (6 at 2.74 to 2.87 and 2 at 3.31 Å)"}, "lowest_mixture_of_other_formulas": [{"formula": "Tm2Pt", "space_group": "Pnma", "share_of_atoms": 0.75, "formation_energy_eV_per_atom": -1.09, "structure_is_from": "the Materials Project"}, {"formula": "Tm", "share_of_atoms": 0.25}], "energy_above_that_mixture_meV_per_atom": 8}, "notes_on_the_results": {"notes": ["Its only moments lie outside the 4f shells of Tm. The real crystal's order would be set by the 4f moments, which are left out.", "The formation energy is relative to hcp Tm (with weak ferromagnetic 5d moments in r²SCAN; another order or stacking of that metal may lie slightly lower) and fcc Pt.", "The relaxed crystal is itself among the listed phases, one from the Materials Project, and the Materials Project or the COD lists a sample in its space group.", "Formation energies here have false steps from one lanthanide to the next. The energy above the hull mostly cancels these steps. These calculations overstate the lanthanides' contraction. In our r²SCAN tests against measured cells, insulators' volumes were typically 2% too large with Pr or Nd and 1 to 2% too small with Dy to Tm, against 0.5% too large with Y, La or Lu.", "The magnetic order is undecided, since the lowest states are too close to rank with confidence. DFT often gives a metal weak moments, outside its 4f shells, that the real one lacks, so this one's may not be real.", "Its lanthanide's own metal may have a lower magnetic order or stacking than we have counted, which could raise the energy above the hull slightly."]}, "run_times": {"relaxation_and_ground_state": ["Our DFT code, r²SCAN single point, 2 runs (16 atoms): 23 s (120 k-points, light settings) and 61 s (24 k-points, spin-polarised) on 4 vCPUs (AMD EPYC).", "Our DFT code, r²SCAN single point, 11 runs (16 atoms): from 21 s to 99 s (both of those: 120 k-points, spin-polarised, light settings) on 16 vCPUs (AMD EPYC), summing to 10 min.", "Our DFT code, r²SCAN relaxation, 2 runs (16 atoms, 96 k-points): 19 s (5 steps) and 55 s (spin-polarised, 6 steps) on 16 vCPUs (AMD EPYC).", "Our DFT code, r²SCAN single point with band energies (16 atoms, 240 k-points, bands at 126 k-points, spin-polarised): 2.2 min on 16 vCPUs (AMD EPYC)."]}}